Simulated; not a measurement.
{"formula": "UFeGe", "space_group": "P2_1/m", "property": "orbital make-up of the electronic states", "method": {"name": "r²SCAN, with Löwdin's projections of the states", "program": "our DFT code", "known_error": "In our tests on 61 crystals, our DFT code and VASP agreed within 0.05 eV on a centre and 1 point on a share nine times in ten, but another choice of orbitals often changes a share by 10 to 60% of itself, and typically moves a centre by 0.1 eV, or by 0.3 for an early metal's d and 0.7 for a metal's p."}, "notes": ["Our DFT code projects the states on free atoms' orbitals, made orthogonal by Löwdin's method, and our own script averages over energy, so counts and shares are approximate.", "A shell's centre is the mean energy of the middle 80% of its filled states, over all its element's atoms, and its marks are the means around their 10% and 90% points. Its count includes its share of the bonds, so a formally empty shell has one too.", "Energies are from the Fermi level, and states are counted down to −12 eV, or −17 for U 6d, Ge 4s and Ge 4p. A shell may have gaps between its marks, so its centre is a mean and needn't be a level. Weight in a distant band can pull a mark far out, and the centre too.", "In reality the 5f states of U are much changed by spin–orbit coupling and by correlation, which are left out, so their figures are only a rough guide.", "Densities of states are of both spins, and are converged to about 5%, except beside narrow peaks and in dips. Those at the Fermi level are averaged over about 0.1 eV, so beside a steep edge they take in its tail.", "The rest of the states lies in shells that aren't named, such as most elements' outer s, or in no orbital, as between the atoms. Most metals' empty p shells aren't projected on, so their neighbours' counts and shares take in part of that weight.", "The d shell of U is wide enough to take in part of the neighbours' states, so its weight in the filled states and at the Fermi level can be too high.", "The remaining notes are on the crystal's structure and ground state.", "A partly filled 5f shell has several states in r²SCAN, and a calculation can end in one that is up to 0.1 eV per atom above the lowest, with another gap and another ranking of the magnetic orders. In our tests, r²SCAN's volumes for metals with moments on uranium ran from 4% too small to 7% too large.", "DFT can miss strong correlation in the 5f bands of uranium, so the real states at the Fermi level may be quite different.", "r²SCAN can give a metal moments that are too large, or that the real one lacks, and can choose the wrong order."], "caution": "The crystal's structure or ground state is in some doubt; see the notes after the results.", "values": {"filled_shells": {"U 6d": {"electrons_per_atom": 3.0, "centre_eV": -3.01, "lower_mark_eV": -7.7, "upper_mark_eV": -0.7}, "U 5f": {"electrons_per_atom": 2.9, "centre_eV": -1.06, "lower_mark_eV": -2.9, "upper_mark_eV": -0.3}, "Fe 3d": {"electrons_per_atom": 6.8, "centre_eV": -2.38, "lower_mark_eV": -3.9, "upper_mark_eV": -0.8}, "Ge 4s": {"electrons_per_atom": 1.2, "centre_eV": -8.91, "lower_mark_eV": -9.6, "upper_mark_eV": -5.5}, "Ge 4p": {"electrons_per_atom": 2.8, "centre_eV": -2.92, "lower_mark_eV": -4.7, "upper_mark_eV": -0.9}}, "states_at_the_fermi_level_per_eV_per_atom": 0.57, "mean_states_per_eV_per_atom_in_ranges_from_the_fermi_level": {"−1.5 to 0 eV": 1.17, "−0.3 to 0 eV": 0.67, "0 to 0.3 eV": 0.75, "0 to 1.5 eV": 1.4}, "shares_at_the_fermi_level_percent": {"U 5f": 52, "Fe 3d": 21, "U 6d": 14, "Ge 4p": 8, "Ge 4s": 1, "the rest": 4}, "states_at_the_fermi_level_per_eV_per_atom_of_its_element": {"U 6d": 0.24, "U 5f": 0.89, "Fe 3d": 0.36, "Ge 4s": 0.011, "Ge 4p": 0.14}}, "structure": {"cell": {"a": 6.89, "b": 4.445, "c": 7.06, "beta": 93.71}, "sites": [["U", "2e", 0.1893, 0.25, 0.4816], ["U", "2e", 0.2787, 0.25, 0.9664], ["Fe", "2e", 0.5408, 0.25, 0.6505], ["Fe", "2e", 0.9713, 0.25, 0.2654], ["Ge", "2e", 0.5994, 0.25, 0.2938], ["Ge", "2e", 0.8781, 0.25, 0.8045]], "relaxed_in": "r²SCAN", "starting_structure": "a calculated one from the Materials Project"}, "ground_state": {"method": "r²SCAN", "program": "our DFT code", "energy_above_hull_meV_per_atom": 0, "magnetic_order": "antiferromagnetic", "kind_of_order_is_decided_in_this_method": false}, "notes_on_the_results": {"notes": ["Within 1.5 eV of the Fermi level the density of states, per eV and atom and averaged over about 0.1 eV, is highest (2.60) at the upper end of that range. Within 1.5 eV of the Fermi level it is lowest (0.57) at −0.05 eV.", "The remaining notes are on the crystal's structure and ground state.", "The ground state's moments on uranium are the spins alone, without the orbital moments that spin–orbit coupling brings. The real moments on uranium, and their order, may be quite different, and in many such metals they vanish.", "The magnetic order is undecided, since the lowest states are too close to rank with confidence.", "In its magnetic order, a distortion strains the crystal by up to 1.3% and shifts atoms by up to 0.05 Å, which is averaged out in the structure that is given."]}, "run_times": {"this_property": ["Our DFT code, r²SCAN single point with density of states (24 atoms, 5×5×5 k-mesh, 810-point k-mesh for the density of states, spin-polarised): 8.3 min on 16 vCPUs (AMD EPYC)."]}}